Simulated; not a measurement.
{"subject": "A step of wet etching: the Si–Si bond of SiF₃–SiH₃, attacked in water by HO₂⁻, as an oxidant, with 3 further water molecules", "context": "The cluster is a free molecule that stands for one site of silicon, with no lattice to hold it. The etchant is met in the SC-1 clean. Clusters and etchants are crossed systematically, so this needn't be a workable etch, and one step's rate isn't a film's etch rate.", "cluster_smiles": "F[Si:1](F)(F)[SiH3:2]", "etchant_smiles": "[O-:3][OH:4]", "numbered_atoms": "1 is the centre, 2 leaves it, and 3 or an atom like it attacks, and parts from 4. Protons on N, O, S and halogens are free to move, so the names are of the starting forms.", "total_charge": -1, "method": {"search": "A learned potential (OrbMol-v2), with a correction for the solvent that we fitted to DFT, searched at random for the complexes, intermediates and saddles, with protons passing directly or by way of the other molecules. It kept only paths on which the named etchant breaks the named bond, though a water may bind the centre too, and which leave the cluster's other bonds whole. So an attack by another of the molecules, on another bond or on a capping group may be faster. Most of that search ran on a quicker network that we taught to copy the potential, which then refined the lowest. All structures are closed shells, so no path by way of radicals, or of the solid's own electrons and holes, was searched.", "structures_and_vibrations": "B3LYP-D4 in PySCF, in a C-PCM continuum of water with SMD's radii (but at least 2 Å for metals), then converged the lowest candidates, followed each saddle downhill to both its ends by relaxations in short steps, and gave the vibrations, by differences of its forces. Its basis is def2-SVP on H to F, and def2-TZVP on heavier atoms without the main groups' f functions, with diffuse functions on N, chalcogens and halogens. Every structure, vibration and energy here is from DFT or beyond. ", "energies": "Final energies are single points by PySCF, in the def2-TZVPD basis with density fitting, in SMD's continuum of water at 25 °C, with SMD18's radii for Br and I and at least 2 Å for each metal. Elements past Kr have def2's scalar-relativistic core potentials, and there is no other relativity, no spin–orbit coupling and no counterpoise correction. The second continuum is C-PCM, with 1.2 times the van der Waals radii (1.32 Å for H, and at least 2.4 Å for metals) and no surface tensions. The values in a vacuum are on the same structures. There most ions with two or more negative charges don't bind their last electrons, which only the basis holds in. CCSD(T) is a composite estimate of its basis limit in a vacuum, with ωB97M-V's solvation energy added: Hartree–Fock in quadruple zeta, MP2's correlation extrapolated from triple and quadruple zeta (both by PySCF), and Psi4's DLPNO-CCSD(T) less its local MP2 in triple zeta, with its normal cut-offs, but for a tight one on pairs and looser ones on triples. The bases are jun-cc-pV(n+d)Z for H, B to F and Al to Cl, cc-pwCVnZ for the d block, and aug-cc-pwCVnZ less its highest diffuse shell for the heavier p block, with core potentials from Cu on. The d block's outer cores and the heavier p block's d shells are correlated, and other cores are frozen. On 14 small reactions of ours, the local approximation was 0.014 eV (0.6% of their mean size) from canonical CCSD(T) on average, and at most 0.04 eV (3%), and bound every complex a little too weakly.", "charges_and_bond_orders": "Charges, Wiberg's bond orders (both in intrinsic atomic orbitals) and frontier levels are ωB97M-V's in SMD. Atoms are numbered by their lines in that point's own structure, and angles are in degrees.", "free_energies": "A free energy adds to each method's energy the zero-point and thermal terms of a rigid rotor and harmonic oscillator, with Grimme's free-rotor entropy for soft modes, at 1 mol/L. Each state is the lowest arrangement that was found for it, with no symmetry number or entropy of conformers, so values are for one bond. Changes of conformer and of hydrogen bonds, the moves of protons away from an intermediate's centre or within the reactants' and products' complexes, and a metal's uptake of water are all taken to be fast.", "barriers_and_rates": "The barrier is the largest rise in free energy along the path, from the separate reactants, their complex, or any intermediate that is reached before that rise's top. B3LYP-D4, with estimated thermal terms, judges which minima off the path are so reached. But where such a minimum seemed deep enough to raise the barrier, and its way in lay within about 30 kJ/mol of that top, ωB97M-V at 25 °C settles it for all methods. Every method's barrier is along the path that is lowest by ωB97M-V, which needn't be its own lowest. Rates are Eyring's, with no tunnelling or recrossing. The continuum is that of pure water at 25 °C at every temperature, which is a rough stand-in for a hot or concentrated bath, and its own entropy is counted in the energy. Bringing molecules together costs a gas's entropy here, so a barrier from the separate reactants probably grows too fast with temperature, by roughly 15 kJ/mol in 100 K, and these rates give no reliable activation energy."}, "known_errors": "These calculations missed their check against measurements, in every method. On 31 measured rates of molecules in water, ωB97M-V's barriers are 13 kJ/mol (17%) off on average, which is over a hundredfold in rate. It orders 49 of 53 clearly different pairs of molecules' rates rightly, but its differences are about as far off as the measured ones are large. Against 19 etch rates of Si, Ge and their compounds, each taken as one site's barrier, it's 27 kJ/mol (30%) off, and orders only 16 of 21 clear pairs rightly, so it doesn't predict selectivities. Its 22 activation energies are 30 kJ/mol (51%) too low on average. No molecule tested an oxidation, fluoride's attack on Si, or any bond of Si or Ge but Si–O, and nothing tested HfO₂, ZrO₂, a low-k film or any III–V compound but AlN. For Si–Si and Si–H bonds, ωB97M-V's barriers are 4 kJ/mol (5%) off on average against five etch rates of silicon, in baths with no oxidant. In our oxidations by peroxides, ωB97M-V is on average 14 kJ/mol (about 12% of the barrier) above CCSD(T) at 100 highest saddles whose O–O is over 1.7 Å, by up to 49, but on average level with it at 292 shorter ones. So a barrier with a long O–O is probably too high, and its choice between two mechanisms with unlike O–O lengths is unreliable. The products' complex is the lowest oxidised form that was found, which may lie further steps beyond the last saddle. In our own tests, three new searches in place of the one, with an earlier and less thorough way of following them up, moved 102 barriers by 4 kJ/mol (6%) on average, 13 of them by over 10, and by at most 26. Converging and vibrating the structures again in a triple-zeta basis on every atom moved 21 smaller cases' barriers by 1.2 kJ/mol (1.4%) on average, and by at most 4. The forces leave out the grid's response. Adding it, on a finer grid, moved 34 structures' free energies by 0.3 kJ/mol on average (0.4% of a typical barrier), and by at most 3.", "separate_reactants": {"about": "The zero of every level is the cluster alone at 1 mol/L, and the etchant together with its waters at 1 mol/L, each in the continuum. The etchant's waters are arranged as in a further search, for forms with fewer hydrogen bonds, whose softer vibrations lower the free energy. ", "cluster": {"centre": "Si2", "centre's_charge": 1.7, "centre's_neighbours": [{"atoms": "Si2–Si5", "group": "SiH₃, which leaves", "length_ang": 2.333, "bond_order": 0.93, "charge": 0.36}, {"atoms": "Si2–F1", "group": "F", "length_ang": 1.603, "bond_order": 0.65, "charge": -0.58, "hydrogen_bonds_accepted": 0, "angle_from_the_leaving_atom": 114}, {"atoms": "Si2–F3", "group": "F", "length_ang": 1.603, "bond_order": 0.65, "charge": -0.58, "hydrogen_bonds_accepted": 0, "angle_from_the_leaving_atom": 114}, {"atoms": "Si2–F4", "group": "F", "length_ang": 1.603, "bond_order": 0.65, "charge": -0.58, "hydrogen_bonds_accepted": 0, "angle_from_the_leaving_atom": 114}], "highest_filled_eV": -11.341, "lowest_empty_eV": 0.839}, "etchant_with_its_waters": {"molecules": "HO₂⁻ + 3 H₂O", "highest_filled_eV": -8.871, "imaginary_modes_counted_as_real_per_cm": ["54i"]}}, "mechanism": "oxidation in several steps", "lowest_path_found": [{"point": "the reactants' complex", "molecules": "Si₂H₃F₃ + HO₂⁻ + 3 H₂O", "free_energy_at_25_C_kJ_per_mol": {"ωB97M-V": 28.1, "PBE0-D3(BJ)": 34.9, "r²SCAN-D4": 28.8, "LC-ωPBE-D3(BJ)": 34.1, "CCSD(T)": 34.7, "ωB97M-V in C-PCM": 31.8}, "energy_without_thermal_terms_by_ωB97M-V_kJ_per_mol": -36.4, "centre": "Si2", "centre's_charge": 1.65, "centre's_neighbours": [{"atoms": "Si2–Si5", "group": "SiH₃, which leaves", "length_ang": 2.33, "bond_order": 0.93, "charge": 0.36}, {"atoms": "Si2–F1", "group": "F", "length_ang": 1.607, "bond_order": 0.64, "charge": -0.57, "hydrogen_bonds_accepted": 0, "angle_from_the_leaving_atom": 122}, {"atoms": "Si2–F3", "group": "F", "length_ang": 1.629, "bond_order": 0.6, "charge": -0.6, "hydrogen_bonds_accepted": 0, "angle_from_the_leaving_atom": 106}, {"atoms": "Si2–F4", "group": "F", "length_ang": 1.612, "bond_order": 0.63, "charge": -0.58, "hydrogen_bonds_accepted": 0, "angle_from_the_leaving_atom": 117}]}, {"point": "saddle 1", "what": "Between the two ends of its descents, Si2–O9 forms, H18 moves from O9 to O10 and H20 moves from O10 to O6.", "unstable_mode_per_cm": "135i", "that_mode_mostly_changes": ["Si2–O9"], "free_energy_at_25_C_kJ_per_mol": {"ωB97M-V": 43.5, "PBE0-D3(BJ)": 50.0, "r²SCAN-D4": 40.8, "LC-ωPBE-D3(BJ)": 50.6, "CCSD(T)": 55.3, "ωB97M-V in C-PCM": 45.1}, "energy_without_thermal_terms_by_ωB97M-V_kJ_per_mol": -31.3, "centre": "Si2", "centre's_charge": 1.63, "centre's_neighbours": [{"atoms": "Si2–Si5", "group": "SiH₃, which leaves", "length_ang": 2.327, "bond_order": 0.93, "charge": 0.35}, {"atoms": "Si2–F1", "group": "F", "length_ang": 1.62, "bond_order": 0.62, "charge": -0.59, "hydrogen_bonds_accepted": 0, "angle_from_the_leaving_atom": 117}, {"atoms": "Si2–F3", "group": "F", "length_ang": 1.618, "bond_order": 0.62, "charge": -0.58, "hydrogen_bonds_accepted": 0, "angle_from_the_leaving_atom": 128}, {"atoms": "Si2–F4", "group": "F", "length_ang": 1.65, "bond_order": 0.57, "charge": -0.61, "hydrogen_bonds_accepted": 0, "angle_from_the_leaving_atom": 101}, {"atoms": "Si2–O9", "group": "OH₂", "length_ang": 2.268, "bond_order": 0.22, "charge": -0.76, "hydrogen_bonds_accepted": 0, "angle_from_the_leaving_atom": 84}], "other_changing_bonds": [{"atoms": "O6–H20", "length_ang": 1.539, "bond_order": 0.2}, {"atoms": "O10–H20", "length_ang": 1.032, "bond_order": 0.66}]}, {"point": "intermediate 1", "what": "an adduct", "molecules": "Si₂H₄OF₃⁻ + H₂O₂ + 2 H₂O", "free_energy_at_25_C_kJ_per_mol": {"ωB97M-V": -51.8, "PBE0-D3(BJ)": -47.3, "r²SCAN-D4": -50.4, "LC-ωPBE-D3(BJ)": -48.3, "CCSD(T)": -42.5, "ωB97M-V in C-PCM": -57.6}, "energy_without_thermal_terms_by_ωB97M-V_kJ_per_mol": -134.7, "centre": "Si2", "centre's_charge": 1.65, "centre's_neighbours": [{"atoms": "Si2–Si5", "group": "SiH₃, which leaves", "length_ang": 2.346, "bond_order": 0.88, "charge": 0.26}, {"atoms": "Si2–F1", "group": "F", "length_ang": 1.649, "bond_order": 0.59, "charge": -0.61, "hydrogen_bonds_accepted": 0, "angle_from_the_leaving_atom": 122}, {"atoms": "Si2–F3", "group": "F", "length_ang": 1.783, "bond_order": 0.42, "charge": -0.63, "hydrogen_bonds_accepted": 1, "angle_from_the_leaving_atom": 87}, {"atoms": "Si2–F4", "group": "F", "length_ang": 1.708, "bond_order": 0.49, "charge": -0.66, "hydrogen_bonds_accepted": 0, "angle_from_the_leaving_atom": 94}, {"atoms": "Si2–O10", "group": "OH", "length_ang": 1.674, "bond_order": 0.7, "charge": -0.89, "hydrogen_bonds_accepted": 1, "angle_from_the_leaving_atom": 122}]}, {"point": "saddle 2", "what": "Between the two ends of its descents, Si2–O6 forms, H15 moves from O8 to O9, H18 moves from O6 to O8 and H19 moves from O9 to O10.", "unstable_mode_per_cm": "630i", "that_mode_mostly_changes": ["O9–H15", "O8–H15"], "free_energy_at_25_C_kJ_per_mol": {"ωB97M-V": 14.4, "PBE0-D3(BJ)": 15.2, "r²SCAN-D4": -2.3, "LC-ωPBE-D3(BJ)": 16.4, "CCSD(T)": 34.7, "ωB97M-V in C-PCM": 12.7}, "energy_without_thermal_terms_by_ωB97M-V_kJ_per_mol": -61.1, "centre": "Si2", "centre's_charge": 1.63, "centre's_neighbours": [{"atoms": "Si2–Si5", "group": "SiH₃, which leaves", "length_ang": 2.402, "bond_order": 0.79, "charge": 0.19}, {"atoms": "Si2–F1", "group": "F", "length_ang": 1.732, "bond_order": 0.47, "charge": -0.62, "hydrogen_bonds_accepted": 1, "angle_from_the_leaving_atom": 174}, {"atoms": "Si2–F3", "group": "F", "length_ang": 1.715, "bond_order": 0.49, "charge": -0.66, "hydrogen_bonds_accepted": 0, "angle_from_the_leaving_atom": 94}, {"atoms": "Si2–F4", "group": "F", "length_ang": 1.734, "bond_order": 0.47, "charge": -0.66, "hydrogen_bonds_accepted": 0, "angle_from_the_leaving_atom": 89}, {"atoms": "Si2–O6", "group": "O(O)", "length_ang": 1.884, "bond_order": 0.45, "charge": -0.52, "hydrogen_bonds_accepted": 1, "angle_from_the_leaving_atom": 86}, {"atoms": "Si2–O10", "group": "OH", "length_ang": 1.795, "bond_order": 0.53, "charge": -0.87, "hydrogen_bonds_accepted": 1, "angle_from_the_leaving_atom": 93}], "other_changing_bonds": [{"atoms": "O6–H18", "length_ang": 1.466, "bond_order": 0.22}, {"atoms": "O8–H15", "length_ang": 1.178, "bond_order": 0.45}, {"atoms": "O8–H18", "length_ang": 1.049, "bond_order": 0.62}, {"atoms": "O9–H15", "length_ang": 1.241, "bond_order": 0.39}, {"atoms": "O9–H19", "length_ang": 1.045, "bond_order": 0.62}, {"atoms": "O10–H19", "length_ang": 1.476, "bond_order": 0.22}]}, {"point": "intermediate 2", "what": "an adduct", "molecules": "Si₂H₆O₃F₃⁻ + 2 H₂O", "free_energy_at_25_C_kJ_per_mol": {"ωB97M-V": -23.3, "PBE0-D3(BJ)": -13.2, "r²SCAN-D4": -27.1, "LC-ωPBE-D3(BJ)": -13.5, "CCSD(T)": -11.0, "ωB97M-V in C-PCM": -30.0}, "energy_without_thermal_terms_by_ωB97M-V_kJ_per_mol": -105.4, "centre": "Si2", "centre's_charge": 1.63, "centre's_neighbours": [{"atoms": "Si2–Si5", "group": "SiH₃, which leaves", "length_ang": 2.385, "bond_order": 0.81, "charge": 0.24}, {"atoms": "Si2–F1", "group": "F", "length_ang": 1.689, "bond_order": 0.52, "charge": -0.64, "hydrogen_bonds_accepted": 0, "angle_from_the_leaving_atom": 98}, {"atoms": "Si2–F3", "group": "F", "length_ang": 1.703, "bond_order": 0.5, "charge": -0.62, "hydrogen_bonds_accepted": 0, "angle_from_the_leaving_atom": 169}, {"atoms": "Si2–F4", "group": "F", "length_ang": 1.698, "bond_order": 0.5, "charge": -0.65, "hydrogen_bonds_accepted": 0, "angle_from_the_leaving_atom": 94}, {"atoms": "Si2–O6", "group": "O(O)", "length_ang": 1.79, "bond_order": 0.54, "charge": -0.55, "hydrogen_bonds_accepted": 1, "angle_from_the_leaving_atom": 84}, {"atoms": "Si2–O10", "group": "OH₂", "length_ang": 2.075, "bond_order": 0.29, "charge": -0.71, "hydrogen_bonds_accepted": 0, "angle_from_the_leaving_atom": 86}]}, {"point": "saddle 3", "what": "Between the two ends of its descents, Si2–O10 breaks.", "unstable_mode_per_cm": "53i", "that_mode_mostly_changes": ["Si2–O10"], "free_energy_at_25_C_kJ_per_mol": {"ωB97M-V": -24.6, "PBE0-D3(BJ)": -13.9, "r²SCAN-D4": -26.9, "LC-ωPBE-D3(BJ)": -13.4, "CCSD(T)": -13.8, "ωB97M-V in C-PCM": -32.3}, "energy_without_thermal_terms_by_ωB97M-V_kJ_per_mol": -102.4, "note": "By ωB97M-V, with the thermal terms, it lies under a neighbouring minimum, and so is no barrier from that side.", "centre": "Si2", "centre's_charge": 1.64, "centre's_neighbours": [{"atoms": "Si2–Si5", "group": "SiH₃, which leaves", "length_ang": 2.368, "bond_order": 0.84, "charge": 0.28}, {"atoms": "Si2–F1", "group": "F", "length_ang": 1.66, "bond_order": 0.56, "charge": -0.62, "hydrogen_bonds_accepted": 0, "angle_from_the_leaving_atom": 106}, {"atoms": "Si2–F3", "group": "F", "length_ang": 1.677, "bond_order": 0.54, "charge": -0.61, "hydrogen_bonds_accepted": 0, "angle_from_the_leaving_atom": 156}, {"atoms": "Si2–F4", "group": "F", "length_ang": 1.693, "bond_order": 0.51, "charge": -0.64, "hydrogen_bonds_accepted": 0, "angle_from_the_leaving_atom": 92}, {"atoms": "Si2–O6", "group": "O(O)", "length_ang": 1.78, "bond_order": 0.55, "charge": -0.54, "hydrogen_bonds_accepted": 1, "angle_from_the_leaving_atom": 84}, {"atoms": "Si2–O10", "group": "OH₂", "length_ang": 2.541, "bond_order": 0.13, "charge": -0.77, "hydrogen_bonds_accepted": 0, "angle_from_the_leaving_atom": 78}]}, {"point": "intermediate 3", "what": "an adduct", "molecules": "Si₂H₄O₂F₃⁻ + 3 H₂O", "free_energy_at_25_C_kJ_per_mol": {"ωB97M-V": -43.7, "PBE0-D3(BJ)": -38.9, "r²SCAN-D4": -47.5, "LC-ωPBE-D3(BJ)": -36.9, "CCSD(T)": -36.9, "ωB97M-V in C-PCM": -49.7}, "energy_without_thermal_terms_by_ωB97M-V_kJ_per_mol": -119.9, "centre": "Si2", "centre's_charge": 1.65, "centre's_neighbours": [{"atoms": "Si2–Si5", "group": "SiH₃, which leaves", "length_ang": 2.361, "bond_order": 0.86, "charge": 0.27}, {"atoms": "Si2–F1", "group": "F", "length_ang": 1.716, "bond_order": 0.49, "charge": -0.65, "hydrogen_bonds_accepted": 0, "angle_from_the_leaving_atom": 87}, {"atoms": "Si2–F3", "group": "F", "length_ang": 1.644, "bond_order": 0.59, "charge": -0.61, "hydrogen_bonds_accepted": 0, "angle_from_the_leaving_atom": 125}, {"atoms": "Si2–F4", "group": "F", "length_ang": 1.646, "bond_order": 0.58, "charge": -0.61, "hydrogen_bonds_accepted": 0, "angle_from_the_leaving_atom": 126}, {"atoms": "Si2–O6", "group": "O(O)", "length_ang": 1.772, "bond_order": 0.55, "charge": -0.56, "hydrogen_bonds_accepted": 1, "angle_from_the_leaving_atom": 88}]}, {"point": "saddle 4", "what": "Between the two ends of its descents, Si5–O6 forms, Si2–Si5 breaks, O6–O7 breaks and H16 moves from O8 to O7.", "unstable_mode_per_cm": "419i", "that_mode_mostly_changes": ["O6–O7", "Si5–O6"], "free_energy_at_25_C_kJ_per_mol": {"ωB97M-V": -2.0, "PBE0-D3(BJ)": -11.0, "r²SCAN-D4": -44.1, "LC-ωPBE-D3(BJ)": 22.5, "CCSD(T)": -10.7, "ωB97M-V in C-PCM": -6.2}, "energy_without_thermal_terms_by_ωB97M-V_kJ_per_mol": -71.0, "centre": "Si2", "centre's_charge": 1.77, "centre's_neighbours": [{"atoms": "Si2–Si5", "group": "SiH₃, which leaves", "length_ang": 2.457, "bond_order": 0.63, "charge": 0.3}, {"atoms": "Si2–F1", "group": "F", "length_ang": 1.661, "bond_order": 0.56, "charge": -0.6, "hydrogen_bonds_accepted": 1, "angle_from_the_leaving_atom": 168}, {"atoms": "Si2–F3", "group": "F", "length_ang": 1.64, "bond_order": 0.57, "charge": -0.6, "hydrogen_bonds_accepted": 0, "angle_from_the_leaving_atom": 94}, {"atoms": "Si2–F4", "group": "F", "length_ang": 1.641, "bond_order": 0.57, "charge": -0.6, "hydrogen_bonds_accepted": 0, "angle_from_the_leaving_atom": 94}, {"atoms": "Si2–O6", "group": "O(O)", "length_ang": 1.67, "bond_order": 0.72, "charge": -0.59, "hydrogen_bonds_accepted": 0, "angle_from_the_leaving_atom": 72}], "other_changing_bonds": [{"atoms": "Si5–O6", "length_ang": 2.5, "bond_order": 0.18}, {"atoms": "O6–O7", "length_ang": 1.652, "bond_order": 0.75}]}, {"point": "the products' complex", "molecules": "Si₂H₄O₂F₃⁻ + 3 H₂O", "free_energy_at_25_C_kJ_per_mol": {"ωB97M-V": -595.3, "PBE0-D3(BJ)": -566.4, "r²SCAN-D4": -583.7, "LC-ωPBE-D3(BJ)": -582.0, "CCSD(T)": -599.5, "ωB97M-V in C-PCM": -604.0}, "energy_without_thermal_terms_by_ωB97M-V_kJ_per_mol": -679.3, "centre": "Si2", "centre's_charge": 1.99, "centre's_neighbours": [{"atoms": "Si2–Si5", "group": "SiH₃(O), which leaves", "length_ang": 3.043, "bond_order": 0, "charge": 1.04}, {"atoms": "Si2–F1", "group": "F", "length_ang": 1.718, "bond_order": 0.48, "charge": -0.65, "hydrogen_bonds_accepted": 0}, {"atoms": "Si2–F3", "group": "F", "length_ang": 1.706, "bond_order": 0.5, "charge": -0.66, "hydrogen_bonds_accepted": 0}, {"atoms": "Si2–F4", "group": "F", "length_ang": 1.647, "bond_order": 0.59, "charge": -0.61, "hydrogen_bonds_accepted": 0}, {"atoms": "Si2–O6", "group": "O(Si)", "length_ang": 1.666, "bond_order": 0.67, "charge": -1.03, "hydrogen_bonds_accepted": 0}, {"atoms": "Si2–O7", "group": "OH", "length_ang": 1.665, "bond_order": 0.7, "charge": -0.9, "hydrogen_bonds_accepted": 1}], "imaginary_modes_counted_as_real_per_cm": ["13i"]}], "barrier": {"at_25_C_kJ_per_mol": {"ωB97M-V": 66.2, "PBE0-D3(BJ)": 62.5, "r²SCAN-D4": 48.1, "LC-ωPBE-D3(BJ)": 70.8, "CCSD(T)": 77.2, "ωB97M-V in C-PCM": 70.3}, "range_over_the_methods_kJ_per_mol": 29.1, "that_range_as_percent_of_ωB97M-V's_barrier": 44, "by_ωB97M-V_it_runs": "from intermediate 1 to saddle 2", "its_parts_by_ωB97M-V_kJ_per_mol": {"energy_in_a_vacuum": 147.4, "the_continuum": -73.8, "zero_point_energy": -14.9, "thermal_enthalpy": -5.2, "minus_T_times_entropy": 12.6}, "the_same_rise_by_the_structures'_B3LYP-D4_kJ_per_mol": 62.8}, "rates": [{"celsius": 25, "barrier_by_ωB97M-V_kJ_per_mol": 66.2, "log10_of_the_rate_per_second_with_1_mol_per_L_of_etchant": {"ωB97M-V": 1.2, "PBE0-D3(BJ)": 1.8, "r²SCAN-D4": 4.4, "LC-ωPBE-D3(BJ)": 0.4, "CCSD(T)": -0.7, "ωB97M-V in C-PCM": 0.5}}, {"celsius": 80, "barrier_by_ωB97M-V_kJ_per_mol": 68.2, "log10_of_the_rate_per_second_with_1_mol_per_L_of_etchant": {"ωB97M-V": 2.8, "PBE0-D3(BJ)": 3.3, "r²SCAN-D4": 5.1, "LC-ωPBE-D3(BJ)": 2.5, "CCSD(T)": 1.2, "ωB97M-V in C-PCM": 2.2}}], "another_path": {"mechanism": "oxidation in several steps", "points": ["the reactants' complex", {"point": "held point 1", "what": "No clearly lower saddle was found for this part, in which Si2–O10 forms. So B3LYP-D4 held that bond at a series of lengths, and relaxed each structure from its neighbour, starting from an arrangement that the learned potential had searched for. This is that scan's highest point.", "scan's_lengths_ang": [1.87, 2.02, 2.18, 2.34, 2.5, 2.66, 2.82, 2.98, 3.15, 3.31, 3.46], "scan's_B3LYP-D4_energies_above_a_minimum_with_the_bond_whole_kJ_per_mol": [0.0, 3.7, 10.2, 14.7, 17.1, 19.4, 21.4, 23.5, 25.6, 27.6, 29.6], "free_energy_at_25_C_kJ_per_mol": {"ωB97M-V": 44.6, "PBE0-D3(BJ)": 46.1, "r²SCAN-D4": 41.3, "LC-ωPBE-D3(BJ)": 49.6, "CCSD(T)": 49.0, "ωB97M-V in C-PCM": 49.0}, "energy_without_thermal_terms_by_ωB97M-V_kJ_per_mol": -22.7, "centre": "Si2", "centre's_charge": 1.68, "centre's_neighbours": [{"atoms": "Si2–Si5", "group": "SiH₃, which leaves", "length_ang": 2.336, "bond_order": 0.93, "charge": 0.36}, {"atoms": "Si2–F1", "group": "F", "length_ang": 1.605, "bond_order": 0.64, "charge": -0.58, "hydrogen_bonds_accepted": 0, "angle_from_the_leaving_atom": 113}, {"atoms": "Si2–F3", "group": "F", "length_ang": 1.607, "bond_order": 0.63, "charge": -0.57, "hydrogen_bonds_accepted": 1, "angle_from_the_leaving_atom": 114}, {"atoms": "Si2–F4", "group": "F", "length_ang": 1.602, "bond_order": 0.65, "charge": -0.57, "hydrogen_bonds_accepted": 0, "angle_from_the_leaving_atom": 115}, {"atoms": "Si2–O10", "group": "OH₂", "length_ang": 3.465, "bond_order": 0, "charge": -0.85, "hydrogen_bonds_accepted": 0, "angle_from_the_leaving_atom": 66}]}, {"point": "intermediate 4", "what": "an adduct", "molecules": "Si₂H₅OF₃ + HO₂⁻ + 2 H₂O", "free_energy_at_25_C_kJ_per_mol": {"ωB97M-V": 27.2, "PBE0-D3(BJ)": 23.9, "r²SCAN-D4": 15.3, "LC-ωPBE-D3(BJ)": 28.0, "CCSD(T)": 37.0, "ωB97M-V in C-PCM": 26.2}, "energy_without_thermal_terms_by_ωB97M-V_kJ_per_mol": -51.3, "centre": "Si2", "centre's_charge": 1.65, "centre's_neighbours": [{"atoms": "Si2–Si5", "group": "SiH₃, which leaves", "length_ang": 2.345, "bond_order": 0.9, "charge": 0.3}, {"atoms": "Si2–F1", "group": "F", "length_ang": 1.694, "bond_order": 0.52, "charge": -0.64, "hydrogen_bonds_accepted": 0, "angle_from_the_leaving_atom": 90}, {"atoms": "Si2–F3", "group": "F", "length_ang": 1.648, "bond_order": 0.58, "charge": -0.58, "hydrogen_bonds_accepted": 1, "angle_from_the_leaving_atom": 123}, {"atoms": "Si2–F4", "group": "F", "length_ang": 1.636, "bond_order": 0.6, "charge": -0.6, "hydrogen_bonds_accepted": 0, "angle_from_the_leaving_atom": 125}, {"atoms": "Si2–O10", "group": "OH₂", "length_ang": 1.869, "bond_order": 0.44, "charge": -0.74, "hydrogen_bonds_accepted": 0, "angle_from_the_leaving_atom": 92}]}, {"point": "saddle 5", "what": "Between the two ends of its descents, H17 moves from O10 to O9 and H19 moves from O9 to O6.", "unstable_mode_per_cm": "695i", "that_mode_mostly_changes": ["O6–H19", "O9–H17", "O9–H19", "O10–H17"], "free_energy_at_25_C_kJ_per_mol": {"ωB97M-V": 21.3, "PBE0-D3(BJ)": 14.7, "r²SCAN-D4": 3.8, "LC-ωPBE-D3(BJ)": 19.4, "CCSD(T)": 33.3, "ωB97M-V in C-PCM": 18.3}, "energy_without_thermal_terms_by_ωB97M-V_kJ_per_mol": -47.3, "note": "By ωB97M-V, with the thermal terms, it lies under a neighbouring minimum, and so is no barrier from that side.", "centre": "Si2", "centre's_charge": 1.65, "centre's_neighbours": [{"atoms": "Si2–Si5", "group": "SiH₃, which leaves", "length_ang": 2.347, "bond_order": 0.9, "charge": 0.29}, {"atoms": "Si2–F1", "group": "F", "length_ang": 1.704, "bond_order": 0.51, "charge": -0.64, "hydrogen_bonds_accepted": 0, "angle_from_the_leaving_atom": 89}, {"atoms": "Si2–F3", "group": "F", "length_ang": 1.654, "bond_order": 0.57, "charge": -0.59, "hydrogen_bonds_accepted": 1, "angle_from_the_leaving_atom": 122}, {"atoms": "Si2–F4", "group": "F", "length_ang": 1.64, "bond_order": 0.6, "charge": -0.6, "hydrogen_bonds_accepted": 0, "angle_from_the_leaving_atom": 125}, {"atoms": "Si2–O10", "group": "OH₂", "length_ang": 1.826, "bond_order": 0.48, "charge": -0.78, "hydrogen_bonds_accepted": 0, "angle_from_the_leaving_atom": 93}], "other_changing_bonds": [{"atoms": "O6–H19", "length_ang": 1.312, "bond_order": 0.34}, {"atoms": "O9–H17", "length_ang": 1.319, "bond_order": 0.33}, {"atoms": "O9–H19", "length_ang": 1.132, "bond_order": 0.51}, {"atoms": "O10–H17", "length_ang": 1.126, "bond_order": 0.51}]}, "intermediate 1", "saddle 2", "intermediate 2", "saddle 3", "intermediate 3", "saddle 4", "the products' complex"], "barrier_at_25_C_kJ_per_mol": {"ωB97M-V": 66.2, "PBE0-D3(BJ)": 62.5, "r²SCAN-D4": 48.1, "LC-ωPBE-D3(BJ)": 70.8, "CCSD(T)": 77.2, "ωB97M-V in C-PCM": 70.3}}, "net_reaction": {"about": "That bond's reaction with the neutral reagent, between separate molecules in the continuum with no explicit water, each at 1 mol/L but for water, which is pure. The path's own products may differ from these, as by taking up water. Against eight measured equilibria, ωB97M-V's net reactions are 28 kJ/mol (109%) too favourable for the four in which HF replaces a borate's OH, and 6 (47%) off on average for the rest.", "smiles": "F[Si](F)(F)[SiH3] + OO >> F[Si](F)(F)O[SiH3] + O", "free_energy_at_25_C_kJ_per_mol": {"ωB97M-V": -533.8, "PBE0-D3(BJ)": -510.5, "r²SCAN-D4": -526.3, "LC-ωPBE-D3(BJ)": -523.2, "CCSD(T)": -548.0, "ωB97M-V in C-PCM": -536.7}, "energy_without_thermal_terms_by_ωB97M-V_kJ_per_mol": -551.9}, "other_saddles_or_held_points": {"about": "These are the structures' own B3LYP-D4 energies, with no thermal terms, above the reactants' complex. None is on the paths above.", "list": [{"between": ["the products' complex", "intermediate 2"], "is_a_saddle": true, "energy_kJ_per_mol": -44.4, "changing_bonds_ang": ["Si–Si 2.46", "Si–O 2.45", "O–O 1.68"]}, {"between": ["intermediate 3", "intermediate 1"], "is_a_saddle": true, "energy_kJ_per_mol": -18.4, "changing_bonds_ang": ["Si–O 1.95", "O–H 1.36", "O–H 1.10", "O–H 1.03", "O–H 1.53"]}, {"between": ["the products' complex", "intermediate 1"], "is_a_saddle": true, "energy_kJ_per_mol": -16.1, "changing_bonds_ang": ["Si–Si 2.54", "Si–O 1.85", "Si–O 2.59", "O–O 1.71", "O–H 1.04", "O–H 1.53"]}]}, "starts_in_the_search": 7482, "series": ["Si–SiH₃, with F or SiH₃ on the centre, in which what changes is the number of SiH₃ groups on the centre", "Si–SiH₃, with H or F on the centre, in which what changes is the number of F groups on the centre", "Si–SiH₃, with OH or F on the centre, in which what changes is the number of F groups on the centre", "MF₃–M′H₃, in which what changes is the elements M and M′", "SiF₃ bound to a larger piece of Si or SiGe, in which what changes is the group that leaves", "SiF₃ bound to a substituted Si, in which what changes is the group that leaves", "SiF₃ bound to a dopant, in which what changes is the group that leaves", "SiF₃–SiH₃ with each etchant"], "structures_ang": {"the separate cluster": ["F 1.771 1.424 -0.032", "Si 0.214 1.066 0.100", "F -0.516 1.972 -1.004", "F -0.239 1.682 1.509", "Si -0.243 -1.211 -0.113", "H 0.232 -1.633 -1.451", "H 0.488 -1.914 0.967", "H -1.707 -1.386 0.023"], "the reactants' complex": ["F 1.618 0.560 1.380", "Si 2.122 -0.184 0.047", "F 3.637 0.409 -0.043", "F 2.451 -1.717 0.420", "Si 1.154 0.232 -2.031", "O -1.266 -0.501 0.734", "O -0.123 -1.210 0.176", "O -1.120 2.164 0.617", "O -0.661 -0.489 3.320", "O -2.915 -0.563 -1.336", "H 1.023 -1.072 -2.723", "H 2.057 1.115 -2.811", "H -0.166 0.877 -1.872", "H -0.084 -2.031 0.697", "H -1.183 2.407 -0.318", "H -1.108 1.164 0.616", "H -0.907 -0.482 2.347", "H 0.221 -0.089 3.342", "H -2.297 -0.535 -0.543", "H -2.452 -0.056 -2.019"], "saddle 1": ["F 2.832 -0.891 -1.286", "Si 1.413 -0.961 -0.508", "F 0.230 -0.689 -1.577", "F 1.268 -2.605 -0.490", "Si 1.432 -0.491 1.771", "O -2.235 0.098 0.671", "O -1.357 -1.019 1.034", "O -2.811 -0.463 -1.840", "O 1.529 1.292 -0.742", "O -0.830 2.148 0.018", "H 0.605 0.678 2.133", "H 2.850 -0.160 2.092", "H 1.056 -1.686 2.562", "H -1.642 -1.729 0.435", "H -2.619 -0.226 -0.878", "H -1.930 -0.596 -2.219", "H 2.230 1.772 -0.274", "H 0.650 1.698 -0.452", "H -1.307 2.521 -0.738", "H -1.366 1.310 0.290"], "intermediate 1": ["F -1.783 -1.080 2.735", "Si -1.096 -0.266 1.476", "F 0.357 -1.271 1.725", "F -2.511 0.676 1.308", "Si 0.298 1.591 1.809", "O 1.992 -2.188 -0.170", "O 0.998 -2.060 -1.209", "O 1.383 0.413 -2.148", "O -1.299 0.978 -2.023", "O -1.340 -0.932 -0.040", "H 1.379 1.591 0.781", "H -0.391 2.908 1.723", "H 0.973 1.530 3.137", "H -1.462 0.277 -1.347", "H 1.784 0.938 -1.437", "H 0.434 0.698 -2.164", "H -1.802 0.704 -2.805", "H -0.605 -1.487 -0.379", "H 1.494 -1.867 0.621", "H 1.198 -1.154 -1.592"], "saddle 2": ["F 1.920 1.361 1.459", "Si 1.446 0.573 -0.008", "F 3.003 -0.129 -0.169", "F 2.010 1.962 -0.879", "Si 0.616 -0.351 -2.064", "O -0.233 1.415 0.145", "O -0.524 2.121 1.403", "O -2.361 0.092 -0.043", "O -1.397 -1.865 0.978", "O 0.897 -0.828 0.971", "H -0.362 0.505 -2.809", "H 1.730 -0.570 -3.042", "H -0.063 -1.684 -1.967", "H 0.354 2.081 1.840", "H -1.992 -0.908 0.458", "H -3.029 0.511 0.524", "H -1.404 -2.617 0.364", "H -1.495 0.683 0.003", "H -0.421 -1.493 0.987", "H 1.306 -0.859 1.848"], "intermediate 2": ["F 0.531 -2.888 0.935", "Si 0.811 -1.363 0.263", "F 1.720 -0.866 1.614", "F 2.232 -1.867 -0.520", "Si -0.548 -1.613 -1.681", "O -0.649 -0.596 0.959", "O -0.658 -0.243 2.391", "O -2.105 1.556 0.216", "O 0.350 2.663 0.638", "O 1.349 0.484 -0.515", "H 0.264 -1.866 -2.912", "H -1.503 -2.762 -1.598", "H -1.393 -0.426 -2.013", "H 0.299 -0.233 2.594", "H -2.316 1.525 -0.730", "H 0.526 3.460 0.116", "H -0.601 2.442 0.472", "H 1.007 1.309 -0.056", "H -1.631 0.705 0.395", "H 2.314 0.579 -0.567"], "saddle 3": ["F 0.447 -2.954 1.049", "Si 0.718 -1.507 0.283", "F 1.670 -0.791 1.464", "F 2.121 -2.027 -0.510", "Si -0.545 -1.587 -1.719", "O -0.705 -0.658 0.931", "O -0.747 -0.361 2.371", "O -2.036 1.596 0.213", "O 0.388 2.843 0.490", "O 1.396 0.661 -0.858", "H 0.330 -1.680 -2.922", "H -1.427 -2.794 -1.760", "H -1.445 -0.421 -1.940", "H 0.177 -0.099 2.549", "H -2.271 1.579 -0.728", "H -0.539 2.500 0.432", "H 0.592 2.852 1.438", "H 1.111 1.451 -0.336", "H -1.600 0.723 0.377", "H 2.364 0.673 -0.824"], "intermediate 3": ["F 1.737 -2.900 -0.340", "Si 0.789 -1.710 0.454", "F 1.105 -2.408 1.910", "F 1.941 -0.576 0.146", "Si -0.969 -2.345 -0.988", "O -0.319 -0.520 1.158", "O 0.211 0.264 2.273", "O 1.404 2.421 1.122", "O -1.782 1.337 -0.220", "O 0.447 2.298 -1.451", "H -2.267 -1.643 -0.810", "H -0.540 -2.139 -2.400", "H -1.224 -3.803 -0.820", "H 0.632 1.046 1.819", "H 1.123 2.425 0.173", "H 1.053 3.246 1.490", "H 0.878 1.574 -1.931", "H -2.482 0.894 -0.724", "H -0.415 1.923 -1.139", "H -1.324 0.615 0.278"], "saddle 4": ["F -0.596 1.711 -1.370", "Si 0.745 1.413 -0.436", "F -0.011 1.845 0.954", "F 1.555 2.711 -1.030", "Si 2.716 0.523 0.729", "O 0.971 -0.169 -0.922", "O -0.065 -0.885 -1.991", "O -1.939 -1.453 -0.128", "O -3.199 1.035 -0.324", "O -0.544 -1.433 2.275", "H 3.250 1.622 1.594", "H 2.410 -0.613 1.643", "H 3.834 0.103 -0.158", "H 0.495 -1.658 -2.178", "H -2.417 -2.270 -0.334", "H -1.278 -1.333 -0.860", "H 0.387 -1.304 2.038", "H -2.429 1.495 -0.700", "H -2.867 0.116 -0.216", "H -1.019 -1.456 1.413"], "the products' complex": ["F -0.408 2.541 -0.031", "Si 0.712 1.537 -0.862", "F 1.880 0.618 -1.698", "F 1.502 2.902 -1.339", "Si -2.133 1.086 -1.843", "O -0.493 0.943 -1.846", "O 1.078 0.801 0.586", "O -0.977 -0.301 1.999", "O 0.362 -2.702 1.956", "O 2.543 -1.509 0.765", "H -2.645 0.200 -2.917", "H -2.712 0.646 -0.548", "H -2.569 2.475 -2.127", "H 1.691 0.027 0.541", "H -1.765 -0.243 1.437", "H -0.273 0.182 1.497", "H -0.218 -1.900 1.970", "H -0.100 -3.339 1.390", "H 2.728 -1.933 -0.086", "H 1.797 -2.030 1.155"], "held point 1": ["F 2.786 -1.569 1.839", "Si 1.896 -0.728 0.802", "F 0.397 -0.883 1.361", "F 2.293 0.798 1.082", "Si 2.176 -1.433 -1.408", "O -2.647 0.732 0.975", "O -2.373 -0.106 2.149", "O -2.008 -0.683 -1.105", "O -0.688 2.414 0.843", "O 0.095 1.121 -1.511", "H 3.067 -2.619 -1.356", "H 2.818 -0.342 -2.171", "H 0.856 -1.807 -1.956", "H -1.457 -0.397 2.002", "H -2.286 -0.169 -0.266", "H -1.658 -1.527 -0.784", "H -0.100 1.677 -0.722", "H -1.066 3.302 0.767", "H -1.490 1.784 0.929", "H -0.611 0.435 -1.470"], "intermediate 4": ["F 2.898 -1.052 1.234", "Si 1.691 -0.220 0.386", "F 0.568 -0.617 1.525", "F 2.401 1.217 0.710", "Si 2.093 -1.536 -1.513", "O -2.768 0.568 0.966", "O -2.280 -0.313 2.032", "O -1.780 -0.450 -1.161", "O -0.976 2.396 0.952", "O 0.382 0.772 -0.504", "H 2.061 -2.973 -1.135", "H 3.459 -1.224 -2.015", "H 1.124 -1.310 -2.614", "H -1.329 -0.406 1.832", "H -2.255 -0.096 -0.312", "H -1.732 -1.412 -1.060", "H -0.069 1.513 0.048", "H -1.308 3.186 0.501", "H -1.766 1.729 0.983", "H -0.414 0.226 -0.854"], "saddle 5": ["F 2.865 -1.063 1.225", "Si 1.655 -0.209 0.380", "F 0.536 -0.662 1.511", "F 2.383 1.212 0.756", "Si 2.106 -1.506 -1.524", "O -2.712 0.665 1.017", "O -2.250 -0.191 2.106", "O -1.825 -0.488 -1.177", "O -0.928 2.322 0.892", "O 0.384 0.786 -0.471", "H 2.074 -2.952 -1.175", "H 3.480 -1.190 -2.003", "H 1.162 -1.276 -2.648", "H -1.330 -0.404 1.853", "H -2.257 -0.117 -0.342", "H -1.783 -1.447 -1.047", "H -0.158 1.562 0.139", "H -1.220 3.099 0.391", "H -1.811 1.618 0.972", "H -0.370 0.243 -0.856"]}, "run_times": ["search by a learned potential (OrbMol-v2) plus a model of solvation, 4 runs (12 to 20 atoms): 128 to 1,384 s each on 16 vCPUs (AMD EPYC).", "convergence of saddles, with the descents to their ends, by B3LYP-D4 in C-PCM water, in PySCF, 9 runs (20 atoms): 186 to 564 s each on 8 vCPUs (AMD EPYC, Intel Xeon).", "relaxation of the lowest candidates by B3LYP-D4 in C-PCM water, in PySCF, 9 runs (20 atoms): 34 to 422 s each on 8 vCPUs (AMD EPYC, Intel Xeon).", "vibrations by B3LYP-D4 in C-PCM water, in PySCF, 13 runs (20 atoms): 328 to 432 s each on 16 vCPUs (AMD EPYC).", "def2-TZVPD single points in PySCF, in four functionals in SMD water, and in ωB97M-V also in C-PCM and a vacuum, 21 runs (3 to 20 atoms): 18 to 704 s each on 4 vCPUs (AMD EPYC, Intel Xeon).", "relaxed scan of a bond by B3LYP-D4 in C-PCM water, in PySCF (20 atoms): 451 s on 8 vCPUs (AMD EPYC).", "search by a learned potential (OrbMol-v2) plus a model of solvation, 4 runs (3 to 9 atoms): 10 to 175 s each on 4 vCPUs (AMD EPYC).", "relaxation of the lowest candidates by B3LYP-D4 in C-PCM water, in PySCF, 6 runs (3 to 12 atoms): 17 to 142 s each on 4 vCPUs (AMD EPYC).", "vibrations by B3LYP-D4 in C-PCM water, in PySCF, 6 runs (3 to 12 atoms): 7 to 170 s each on 4 vCPUs (AMD EPYC, Intel Xeon).", "search by a learned potential (OrbMol-v2) plus a model of solvation, with no result as it stopped with an error: 42 s on 16 vCPUs (Intel Xeon)."]}